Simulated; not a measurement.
{"formula": "La2AgInSe5", "space_group": "Pnma", "property": "electric field gradients and quadrupole couplings", "method": {"name": "r²SCAN+rVV10", "program": "dft", "known_error": "In our tests on 74 crystals, 83 quadrupole couplings of various elements lay typically 10% from the measured ones, and within 25% four times in five, though small ones can be far off."}, "notes": ["The gradients are for atoms at rest. Vzz is the tensor's principal value of largest size. A coupling is the size of eQVzz/h, for the isotope's tabulated quadrupole moment Q (Stone, IAEA, INDC(NDS)-0833, 2021). A site's number counts its element's sites in the structure's order.", "Spin–orbit coupling is left out, which can move the gradients at and beside In. In our tests it moved some heavy elements' by next to nothing, and Bi's in Bi₂Se₃ by over half.", "The remaining notes are on the crystal's structure and ground state.", "r²SCAN+rVV10 puts Cu's and Ag's filled d levels too high, so such a compound's gap is typically 0.6 to 1.1 eV too narrow, and can close."], "structure": {"cell": {"a": 12.002, "b": 4.167, "c": 18.152}, "sites": [["Ag", "4c", 0.0885, 0.25, 0.0057], ["La", "4c", 0.1357, 0.25, 0.4115], ["La", "4c", 0.4765, 0.25, 0.3135], ["In", "4c", 0.1912, 0.25, 0.6428], ["Se", "4c", 0.1852, 0.25, 0.8792], ["Se", "4c", 0.2454, 0.25, 0.23], ["Se", "4c", 0.3848, 0.25, 0.0378], ["Se", "4c", 0.3985, 0.25, 0.5923], ["Se", "4c", 0.4819, 0.25, 0.8099]], "relaxed_in": "r²SCAN+rVV10", "starting_structure": "a guess, made by putting other elements into another crystal's structure, and relaxing or resizing it with learned potentials"}, "values": {"sites": {"Ag": {"Vzz_1e21_V_per_m2": 8.59, "asymmetry": 0.64}, "La1": {"Vzz_1e21_V_per_m2": 7.54, "asymmetry": 0.27, "isotope": "139La", "quadrupole_coupling_size_MHz": 37.6, "highest_NQR_line_MHz": 7.99}, "La2": {"Vzz_1e21_V_per_m2": 4.62, "asymmetry": 0.47, "isotope": "139La", "quadrupole_coupling_size_MHz": 23.0, "highest_NQR_line_MHz": 4.81}, "In": {"Vzz_1e21_V_per_m2": -7.92, "asymmetry": 0.71, "Vzz_axis": "towards a neighbouring Se", "isotope": "115In", "quadrupole_coupling_size_MHz": 148, "highest_NQR_line_MHz": 23.6}, "Se1": {"Vzz_1e21_V_per_m2": 4.18, "asymmetry": 0.22}, "Se2": {"Vzz_1e21_V_per_m2": -10.4, "asymmetry": 0.37}, "Se3": {"Vzz_1e21_V_per_m2": -9.68, "asymmetry": 0.32}, "Se4": {"Vzz_1e21_V_per_m2": 9.45, "asymmetry": 0.29}, "Se5": {"Vzz_1e21_V_per_m2": 8.52, "asymmetry": 0.06}}}, "ground_state": {"method": "r²SCAN+rVV10", "program": "dft", "energy_above_hull_meV_per_atom": 0, "magnetic_order": "none"}, "notes_on_the_results": {"notes": ["By Löwdin's projections, In's p orbital along the axis of Vzz holds 0.56 electrons, and the two across it 0.53 each on average. These counts move charge from anions to cations, so they compare only between sites with like neighbours, and to about 0.03 electron. In our tests an imbalance of under 0.2 electron followed the gradient poorly."]}, "run_times": {"this_property": ["r²SCAN+rVV10 single point with electric field gradients (36 atoms, 40 k-points): 53 s on 16 vCPUs (Intel Xeon).", "r²SCAN+rVV10 single point (36 atoms, 40 k-points): 1.9 min on 16 vCPUs (Intel Xeon).", "Together these used 44 vCPU-minutes."]}}